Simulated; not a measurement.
{"formula": "Cs2LiCl3", "space_group": "C2/c", "property": "band gap", "method": {"name": "HSE06, without phonons or spin–orbit coupling, but for the values that name the coupling", "program": "dft"}, "notes": ["Coordinates of k are in the reciprocal axes of the conventional cell."], "values": {"band_gap_eV": 6.46, "gap_type": "indirect, but nearly direct", "valence_top_at": "zone-boundary point k = (0, 1, 0)", "conduction_bottom_at": "Γ", "least_direct_gap_eV": 6.47, "least_direct_gap_at": "Γ", "band_gap_with_spin_orbit_eV": 6.45}, "structure": {"cell": {"a": 7.016, "b": 13.767, "c": 16.191, "beta": 93.06}, "sites": [["Cs", "8f", 0.2153, 0.1928, 0.3427], ["Cs", "8f", 0.2531, 0.1077, 0.9281], ["Li", "8f", 0.2372, 0.4891, 0.3337], ["Cl", "4e", 0, 0.4084, 0.25], ["Cl", "4e", 0, 0.978, 0.25], ["Cl", "8f", 0.2033, 0.3446, 0.863], ["Cl", "8f", 0.2367, 0.1006, 0.5421]], "relaxed_in": "r²SCAN+rVV10", "starting_structure": "a calculated one from the Alexandria database"}, "ground_state": {"method": "r²SCAN+rVV10", "program": "dft", "energy_above_hull_meV_per_atom": 9, "band_gap_eV": 5.69, "magnetic_order": "none"}, "notes_on_the_results": {"notes": ["The gap with spin–orbit coupling is HSE06's, less the 0.01 eV that the coupling takes from the gap in r²SCAN on this structure."], "on_the_method": {"known_error": "In our tests on 19 halides to which it gave over 6 eV, HSE06 was 2 eV narrower than the measured gap on average."}}, "run_times": {"this_property": ["HSE06 single point with band energies (24 atoms, 12 k-points, bands at 4 k-points): 13 s on 32 vCPUs (AMD EPYC).", "r²SCAN single point (24 atoms, 16 k-points): 9 s on 4 vCPUs (AMD EPYC).", "r²SCAN single point (24 atoms, 75 k-points): 7 s on 16 vCPUs (AMD EPYC).", "r²SCAN single point with band energies, 2 runs (24 atoms, 16 k-points): 6 s (bands at 10 k-points) and 8 s (bands at 39 k-points) on 16 vCPUs (AMD EPYC).", "r²SCAN+SOC single point with band energies (24 atoms, 16 k-points, with a search for the band edges over many further k-points): 14 s on 16 vCPUs (AMD EPYC).", "Together these used 17 vCPU-minutes.", "Of these, the runs added for a study of the band edges with spin–orbit coupling (methods run: r²SCAN, r²SCAN+SOC) used 9.9 vCPU-minutes.", "A calculation may also rest on runs that weren't added for it."]}}